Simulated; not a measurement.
{"formula": "Ti4Mo3Ni", "space_group": "Pmmm", "property": "relaxed structure and formation energy", "method": {"name": "r²SCAN", "program": "dft", "known_error": "On alloys and other crystals with few anions or none in our tests, it missed measured formation enthalpies by 0.05 eV per atom and volumes by 1.5% on average. Its competing phases and elements may have used any of our builds. Put on one zero, their energies agreed within 0.13 meV per atom in nine of ten, but about one magnetic run in fifty ended in another state."}, "notes": ["A learned potential took the relaxation's first steps, and DFT finished it. No distortion of lower symmetry was looked for, except any that an order of spins or orbitals brings, so the crystal may be unstable against one.", "The hull is built from a list of measured and predicted phases of these elements, in the same method. Most of those were relaxed by a learned potential and then loosely by DFT, which in a few left the potential's cell as it was.", "In our tests the cohesive energies of 22 transition metals missed by 0.4 eV per atom on average, and a compound carries its elements' errors in proportion.", "The states at the Fermi level are averaged over about 0.1 eV.", "A label such as Ti1 counts that element's sites, in the structure's order.", "The formation energy is relative to ω-Ti (lower in r²SCAN than its usual form), bcc Mo and ferromagnetic fcc Ni.", "Our list of phases has no other structure of this formula, so none was compared."], "structure": {"cell": {"a": 3.134, "b": 4.447, "c": 8.669}, "sites": [["Ti", "1a", 0, 0, 0], ["Ti", "1c", 0, 0, 0.5], ["Ti", "2r", 0, 0.5, 0.2566], ["Mo", "1f", 0.5, 0.5, 0], ["Mo", "2s", 0.5, 0, 0.2564], ["Ni", "1h", 0.5, 0.5, 0.5]], "relaxed_in": "r²SCAN", "before_relaxation": {"source": "a calculated one from the Alexandria database", "space_group": "Pmmm", "cell": {"a": 3.153, "b": 4.474, "c": 8.705}, "sites": [["Ti", "1a", 0, 0, 0], ["Ti", "1c", 0, 0, 0.5], ["Ti", "2r", 0, 0.5, 0.2556], ["Mo", "1f", 0.5, 0.5, 0], ["Mo", "2s", 0.5, 0, 0.2556], ["Ni", "1h", 0.5, 0.5, 0.5]]}}, "values": {"formation_energy_eV_per_atom": -0.136, "energy_above_hull_meV_per_atom": 62, "cohesive_energy_eV_per_atom": 5.17, "band_gap_eV": 0.0, "states_at_fermi_level_per_eV_per_atom": 1.09, "unenhanced_sommerfeld_coefficient_mJ_per_K2_per_mol_of_atoms": 2.57, "density_g_per_cm3": 7.39, "volume_Å3_per_atom": 15.1, "magnetic_order": "none", "dimensions_of_bonding": 3, "is_polar": false, "nearest_neighbours_Å": {"Ti–Mo": 2.63, "Ti–Ni": 2.63}, "neighbours": {"Ti1": "8 Mo at 2.72 Å and 6 Ti (2 at 3.13 and 4 at 3.14 Å)", "Ti2": "4 Mo at 2.63 Å, 4 Ni at 2.72 Å and 6 Ti (4 at 3.07 and 2 at 3.13 Å)", "Ti3": "2 Ni at 2.63 Å, 6 Mo at 2.72 Å and 6 Ti (2 at 3.07, 2 at 3.13 and 2 at 3.14 Å)", "Mo1": "8 Ti at 2.72 Å and 6 Mo (2 at 3.13 and 4 at 3.14 Å)", "Mo2": "8 Ti (2 at 2.63 and 6 at 2.72 Å), 2 Ni at 3.07 Å and 4 Mo (2 at 3.13 and 2 at 3.14 Å)", "Ni": "8 Ti (4 at 2.63 and 4 at 2.72 Å) and 4 Mo at 3.07 Å"}, "shortest_distances_of_other_pairs_Å": {"Ni–Ni": 3.13}, "lowest_mixture_of_other_formulas": [{"formula": "Ti2MoNi", "space_group": "Fm-3m", "share_of_atoms": 0.5, "formation_energy_eV_per_atom": -0.278, "structure_is_from": "the Materials Project"}, {"formula": "Ti3Mo2", "space_group": "R-3m", "share_of_atoms": 0.312, "formation_energy_eV_per_atom": -0.101, "structure_is_by_analogy": true}, {"formula": "TiMo2", "space_group": "I4/mmm", "share_of_atoms": 0.188, "formation_energy_eV_per_atom": -0.147, "structure_is_from": "OQMD"}], "energy_above_that_mixture_meV_per_atom": 62}, "notes_on_the_results": {"notes": ["No lower state came from starting with parallel or opposed spins."]}, "run_times": {"relaxation_and_ground_state": ["The learned potential PET-OMat, first guess at the structure, which DFT may not use (8 atoms): 9 s on 4 vCPUs (AMD EPYC).", "r²SCAN single point, 17 runs (8 atoms): from 8 s (288 k-points, light settings) to 29 s (270 k-points, spin-polarised, light settings) on 4 vCPUs, summing to 5.3 min.", "r²SCAN single point, 5 runs (16 atoms, spin-polarised, light settings): from 12 s (144 k-points) to 18 s (128 k-points) on 16 vCPUs (AMD EPYC), summing to 70 s.", "r²SCAN relaxation, 2 runs (8 atoms, 5 steps): 9 s (288 k-points) and 18 s (704 k-points) on 16 vCPUs.", "r²SCAN single point with band energies (8 atoms, 378 k-points, bands at 320 k-points): 9 s on 16 vCPUs (AMD EPYC).", "Together these used 50 vCPU-minutes."]}}